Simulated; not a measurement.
{"formula": "Co4Ni", "space_group": "I4/m", "property": "orbital make-up of the electronic states", "method": {"name": "r²SCAN, with Löwdin's projections of the states", "program": "our DFT code", "known_error": "In our tests on 61 crystals, our DFT code and VASP agreed within 0.05 eV on a centre and 1 point on a share nine times in ten, but another choice of orbitals often changes a share by 10 to 60% of itself, and typically moves a centre by 0.1 eV, or by 0.3 for an early metal's d and 0.7 for a metal's p."}, "notes": ["Our DFT code projects the states on free atoms' orbitals, made orthogonal by Löwdin's method, and our own script averages over energy, so counts and shares are approximate.", "A shell's centre is the mean energy of the middle 80% of its filled states, over all its element's atoms, and its marks are the means around their 10% and 90% points. Its count includes its share of the bonds, so a formally empty shell has one too.", "Energies are from the Fermi level, and states are counted down to −12 eV. A shell may have gaps between its marks, so its centre is a mean and needn't be a level. Weight in a distant band can pull a mark far out, and the centre too.", "Densities of states are of both spins, and are converged to about 5%, except beside narrow peaks and in dips. Those at the Fermi level are averaged over about 0.1 eV, so beside a steep edge they take in its tail.", "The rest of the states lies in shells that aren't named, such as most elements' outer s, or in no orbital, as between the atoms. Most metals' empty p shells aren't projected on, so their neighbours' counts and shares take in part of that weight.", "The remaining notes are on the crystal's structure and ground state.", "r²SCAN puts the magnetic metals Cr, Fe and Co too low in energy beside many of their compounds, so one that has been made can seem unstable, most of all where that element is among its competing phases.", "r²SCAN can give a metal moments that are too large, or that the real one lacks, and can choose the wrong order."], "structure": {"cell": {"a": 5.51, "c": 3.525}, "sites": [["Co", "8h", 0.2011, 0.4001, 0], ["Ni", "2a", 0, 0, 0]], "relaxed_in": "r²SCAN", "starting_structure": "a calculated one from the Alexandria database"}, "values": {"filled_shells": {"Co 3d": {"electrons_per_atom": 7.7, "centre_eV": -2.97, "lower_mark_eV": -5.1, "upper_mark_eV": -1.0}, "Ni 3d": {"electrons_per_atom": 8.8, "centre_eV": -2.42, "lower_mark_eV": -4.5, "upper_mark_eV": -0.9}}, "states_at_the_fermi_level_per_eV_per_atom": 0.9, "mean_states_per_eV_per_atom_in_ranges_from_the_fermi_level": {"−1.5 to 0 eV": 1.11, "−0.3 to 0 eV": 0.86, "0 to 0.3 eV": 0.92, "0 to 1.5 eV": 1.13}, "shares_at_the_fermi_level_percent": {"Co 3d": 72, "Ni 3d": 18, "the rest": 10}, "states_at_the_fermi_level_per_eV_per_atom_of_its_element": {"Co 3d": 0.81, "Ni 3d": 0.79}}, "ground_state": {"method": "r²SCAN", "program": "our DFT code", "energy_above_hull_meV_per_atom": 27, "magnetic_order": "ferromagnetic"}, "notes_on_the_results": {"notes": ["Within 1.5 eV of the Fermi level the density of states, per eV and atom and averaged over about 0.1 eV, is highest (2.37) at the lower end of that range. Within 1.5 eV of the Fermi level it is lowest (0.45) at the upper end of that range."]}, "run_times": {"this_property": ["Our DFT code, r²SCAN single point with density of states (5 atoms, 12×12×12 k-mesh, 22×22×22 k-mesh for the density of states, spin-polarised): 49 s on 16 vCPUs (AMD EPYC)."]}}